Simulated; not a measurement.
{"formula": "CuZn2AlSe4", "space_group": "I-42m", "property": "orbital make-up of the electronic states", "method": {"name": "r²SCAN, with Löwdin's projections of the states", "program": "our DFT code", "known_error": "In our tests on 61 crystals, our DFT code and VASP agreed within 0.05 eV on a centre and 1 point on a share nine times in ten, but another choice of orbitals often changes a share by 10 to 60% of itself, and typically moves a centre by 0.1 eV, or by 0.3 for an early metal's d and 0.7 for a metal's p."}, "notes": ["Our DFT code projects the states on free atoms' orbitals, made orthogonal by Löwdin's method, and our own script averages over energy, so counts and shares are approximate.", "A shell's centre is the mean energy of the middle 80% of its filled states, over all its element's atoms, and its marks are the means around their 10% and 90% points. Its count includes its share of the bonds, so a formally empty shell has one too.", "In our tests against measurement (in arXiv:1505.05245 and arXiv:2007.11150), r²SCAN put the d states of Zn and Cd 1.6 to 3.2 eV too high.", "Energies are from the valence-band top, and states are counted down to −12 eV, or −17 for Zn 3d, Al 3p and Se 4p. A shell may have gaps between its marks, so its centre is a mean and needn't be a level. Weight in a distant band can pull a mark far out, and the centre too.", "The shares of the highest filled and the lowest empty state are means over any states that are degenerate with them. Those within 0.3 eV can differ, since a flatter band nearby can outweigh that state.", "These states are calculated without spin–orbit coupling, which would split Se 4p.", "The remaining notes are on the crystal's structure and ground state.", "r²SCAN puts Cu's and Ag's filled d levels too high, so such a compound's gap is typically 0.6 to 1.1 eV too narrow, and can close."], "caution": "Some of these results are doubtful; see the notes after them.", "values": {"filled_shells": {"Cu 3d": {"electrons_per_atom": 9.8, "centre_eV": -1.27, "lower_mark_eV": -3.0, "upper_mark_eV": -0.4}, "Zn 3d": {"electrons_per_atom": 10.0, "centre_eV": -7.09, "lower_mark_eV": -7.3, "upper_mark_eV": -6.6}, "Al 3p": {"electrons_per_atom": 1.7, "centre_eV": null, "lower_mark_eV": null, "upper_mark_eV": -2.3}, "Se 4p": {"electrons_per_atom": 5.0, "centre_eV": -3.39, "lower_mark_eV": -5.9, "upper_mark_eV": -1.2}}, "shares_within_0.3_eV_of_the_valence_band_top_percent": {"Cu 3d": 49, "Se 4p": 46, "Zn 3d": 1, "Al 3p": 1, "the rest": 4}, "shares_within_0.3_eV_of_the_conduction_band_bottom_percent": {"Se 4p": 9, "Cu 3d": 1, "the rest": 90}, "shares_of_the_highest_filled_state_percent": {"Se 4p": 54, "Cu 3d": 42, "Zn 3d": 2, "the rest": 2}, "shares_of_the_lowest_empty_state_percent": {"Se 4p": 2, "the rest": 98}}, "structure": {"cell": {"a": 5.631, "c": 11.186}, "sites": [["Cu", "2a", 0, 0, 0], ["Zn", "4d", 0, 0.5, 0.25], ["Al", "2b", 0, 0, 0.5], ["Se", "8i", 0.2486, 0.2486, 0.3782]], "relaxed_in": "r²SCAN", "starting_structure": "a calculated one, made by putting other elements into a structure from the Materials Project or the Crystallography Open Database and relaxing it with the learned potential PET-OMat"}, "ground_state": {"method": "r²SCAN", "program": "our DFT code", "energy_above_hull_meV_per_atom": 0, "magnetic_order": "none"}, "notes_on_the_results": {"notes": ["Part of Al 3p lies far down, among the s bands, which pull its lower mark down to −13.6 eV, and can pull its centre too, which comes out at −6.87 eV, so neither is given as a value.", "The rest of the states lies in shells that aren't named, such as most elements' outer s, or in no orbital, as between the atoms. At the conduction-band bottom it is so large that the named shells are a poor description. Most metals' empty p shells aren't projected on, so their neighbours' counts and shares take in part of that weight."]}, "run_times": {"this_property": ["Our DFT code, r²SCAN single point with density of states (8 atoms, 5×5×5 k-mesh, 11×11×11 k-mesh for the density of states): 23 s on 16 vCPUs (AMD EPYC)."]}}